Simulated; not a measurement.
{"formula": "CdSiO3", "space_group": "P2_1/c", "property": "relaxed structure and ground state", "method": {"name": "PBEsol", "program": "dft", "in_general": "The crystal is relaxed with density functional theory in a plane-wave PAW code, using PBEsol, a GGA functional, with spin. DFT starts from a learned potential's guess (PET-MAD or PET-OMat) where that lies near the starting structure, and from the starting structure too where the guess goes far. A few collinear magnetic orders are tried wherever a moment survives, and the relaxation keeps the starting symmetry unless such an order lowers it. All this is at 0 K, for perfectly ordered crystals, without zero-point energy, spin–orbit coupling, a Hubbard U or long-range dispersion forces."}, "structure": {"cell": {"a": 6.975, "b": 7.282, "c": 15.059, "beta": 95.02}, "sites": [["Cd", "4e", 0.011, 0.1238, 0.2486], ["Cd", "4e", 0.2495, 0.6278, 0.5997], ["Cd", "4e", 0.2526, 0.1208, 0.6019], ["Si", "4e", 0.2382, 0.1615, 0.9104], ["Si", "4e", 0.2394, 0.5893, 0.9108], ["Si", "4e", 0.4542, 0.6236, 0.3012], ["O", "4e", 0.0414, 0.1241, 0.8455], ["O", "4e", 0.0411, 0.6296, 0.8481], ["O", "4e", 0.2243, 0.12, 0.0142], ["O", "4e", 0.2307, 0.6288, 0.0158], ["O", "4e", 0.3002, 0.1243, 0.4007], ["O", "4e", 0.3036, 0.6241, 0.213], ["O", "4e", 0.3153, 0.125, 0.2044], ["O", "4e", 0.4167, 0.6973, 0.8668], ["O", "4e", 0.4169, 0.0554, 0.8662]], "relaxed_in": "PBEsol", "starting_structure": "a measured one from the Crystallography Open Database", "before_relaxation": {"space_group": "P2_1/c", "cell": {"a": 6.946, "b": 7.256, "c": 15.07, "beta": 94.79}, "sites": [["Cd", "4e", 0.0123, 0.1239, 0.2485], ["Cd", "4e", 0.2496, 0.6279, 0.5987], ["Cd", "4e", 0.2537, 0.1199, 0.6015], ["Si", "4e", 0.2385, 0.1612, 0.9101], ["Si", "4e", 0.2394, 0.5902, 0.9106], ["Si", "4e", 0.4539, 0.6233, 0.3014], ["O", "4e", 0.0431, 0.1232, 0.8463], ["O", "4e", 0.0428, 0.6305, 0.8491], ["O", "4e", 0.2259, 0.1201, 0.0132], ["O", "4e", 0.2314, 0.6289, 0.0148], ["O", "4e", 0.2977, 0.1239, 0.4004], ["O", "4e", 0.3046, 0.6241, 0.2141], ["O", "4e", 0.3173, 0.1255, 0.2045], ["O", "4e", 0.4158, 0.6982, 0.8667], ["O", "4e", 0.4167, 0.0551, 0.8659]]}}, "values": {"volume_Å3_per_atom": 12.7, "density_g_per_cm3": 4.93, "formation_energy_eV_per_atom": -2.174, "band_gap_eV": 2.64, "least_direct_gap_eV": 2.68, "magnetic_order": "none"}, "measured": ["Measured at an unlisted temperature: a = 6.946 Å, b = 7.256 Å, c = 15.070 Å and β = 94.79° (Weil, Acta Crystallographica E, 2005; COD 2206022). The relaxed volume is 0.7% larger. In the measured cell, the relaxed fractional coordinates put every atom within 0.02 Å of its measured place."], "notes_on_the_results": {"notes": ["Relaxed CdSiO₃: space group P2_1/c, 60 atoms in the primitive cell, 12.70 Å³ per atom, 4.93 g/cm³", "Neighbours: Cd1, Cd2 and Cd3 have 6 O at 2.17 to 2.49 Å [CdO₆ octahedron, uneven bonds, angles 65 to 110°; more O from 2.92 Å]. Si1, Si2 and Si3 have 4 O at 1.60 to 1.67 Å [SiO₄ tetrahedron, angles 101 to 122°]. O1, O2, O6 and O7 have 1 Si at 1.62 to 1.64 Å and 3 Cd at 2.24 to 2.49 Å. O3 and O4 have 1 Si at 1.60 to 1.61 Å and 2 Cd at 2.17 to 2.30 Å. O5 has 2 Si at 1.62 and 1.63 Å (147° apart). O8 and O9 have 2 Si at 1.65 to 1.67 Å (140° apart) and 1 Cd at 2.38 to 2.40 Å. The shortest Cd–Si distance is 3.04 Å, Si–Si 3.11 Å and Cd–Cd 3.44 Å.", "Formation energy: −2.174 eV per atom, from hcp Cd (space group P6_3/mmc), Si (space group Fd-3m) and O₂ molecules.", "Magnetism: no moments survive from a start with parallel spins.", "Band gap (PBEsol): 2.64 eV, indirect, from a point near k = (0.48, 0, 0.32) to Γ. The least direct gap is 2.68 eV, at Γ. Here k is in the reciprocal axes of the conventional cell."]}, "run_times": {"this_calculation": ["The learned potential PET-MAD, first guess at the structure, which DFT may not use (60 atoms): 13 s on 4 vCPUs (Intel Xeon).", "PBEsol single point, 2 runs (60 atoms): 18 s (18 k-points, spin-polarised) and 24 s (60 k-points) on 16 vCPUs (AMD EPYC).", "PBEsol relaxation (60 atoms, 18 k-points, 6 steps): 14 s on 16 vCPUs (AMD EPYC).", "PBEsol single point with band energies, 3 runs (60 atoms, 18 k-points): from 13 s (bands at 11 k-points) to 33 s (bands at 60 k-points) on 16 vCPUs (AMD EPYC), summing to 66 s.", "Together these used 33 vCPU-minutes."]}}